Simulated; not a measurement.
{"formula": "ZrIr2", "space_group": "Fd-3m", "property": "electron–phonon coupling and superconductivity", "method": {"name": "An attempt at harmonic phonons and their coupling to the electrons by linear response in PBEsol, with spin–orbit coupling", "program": "dft", "known_error": "In our tests on 11 heavy superconductors it gave 0.4 to 3.4 times the measured transition temperatures, and typically 0.8 times."}, "notes": ["The second relaxation has no spin–orbit coupling.", "It's in PBEsol since we don't run r²SCAN's linear response with spin–orbit coupling.", "The remaining notes are on the crystal's structure and ground state.", "A real form can lie above another if it is made at high pressure or temperature. DFT can also misrank two forms, as r²SCAN puts rutile above anatase, and hcp Co above bcc."], "values": {"electron_phonon_coupling_lambda": null, "superconducting_temperature_K": null}, "structure": {"origin_choice": 2, "cell": {"a": 7.385}, "sites": [["Zr", "8a", 0.125, 0.125, 0.125], ["Ir", "16d", 0.5, 0.5, 0.5]], "relaxed_in": "r²SCAN", "starting_structure": "a measured one from the Crystallography Open Database"}, "measured": ["The measured superconducting critical temperature is 4 K, from the electrical resistivity, on a polycrystal (Yang et al., Chinese Physics B, 2023)."], "ground_state": {"method": "r²SCAN", "program": "dft", "energy_above_hull_meV_per_atom": 117, "magnetic_order": "none"}, "notes_on_the_results": {"notes": ["No value is given. In PBEsol it has an imaginary harmonic phonon, of 10.1i meV at Γ. The crystal may distort, or be held by its atoms' own motion, or the functional may be wrong. Over the three modes of that frequency, Ir has 100% of the atoms' mean square displacement. Of the mean square motion between Ir and its nearest neighbours (Ir), nearly all is across the bonds. For the linear response, the crystal was first relaxed again in PBEsol, where its volume is 1.5% smaller.", "The remaining notes are on the crystal's structure and ground state.", "The crystal lies 117 meV per atom above another structure of this formula, one from Alexandria in space group I4_1/amd."]}, "run_times": {"this_property": ["PBEsol single point, 2 runs (6 atoms): 5 s (5×5×5 k-mesh) and 8 s (1,024 k-points) on 4 vCPUs (Intel Xeon).", "PBEsol relaxation (6 atoms, 7×7×7 k-mesh, 4 steps): 6 s on 4 vCPUs (Intel Xeon).", "PBEsol+SOC DFPT electron–phonon coupling with its ground state, Boltzmann resistivity and Eliashberg equations, stopped early after an imaginary phonon (6 atoms, 432 k-points, 16-point q-mesh): 2.4 min on 60 vCPUs (Intel Xeon).", "Together these used 2.4 vCPU-hours."]}}